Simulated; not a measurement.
{"material": "amorphous Al₀.₉Ca₀.₁O₁.₄₅ on GaN", "family": "amorphous insulators on GaN and silicon carbide", "design": {"channel": "GaN", "host": "Al", "guest": "Ca", "share": 0.1, "nitrogen": 0}, "what": "one periodic stack of amorphous Al₀.₉Ca₀.₁O₁.₄₅ and GaN(0001), with two interfaces", "formula": "Al46Ca5Ga120H18N120O83", "method": "Quenched from the melt with the learned potential PET-MAD, and partly relaxed in r²SCAN with the channel's inner planes held. The barriers use this stack's line-up, HSE06 edges for the channel, and dielectric-dependent PBE0 edges for the vibrating glass. The channel is two mirrored halves, whose backs are capped with hydrogen and face each other across a gap.", "check_against_measurements": {"summary": "Barriers for holes were compared with 18 photoemission values from three groups, mostly of simple oxides on GaN. A change of insulator within one group's values was 0.63 eV off, against 1.03 eV for predicting no change, but among the metal oxides alone it was hardly better than predicting no change. Barriers for electrons failed the same check (1.6 eV off, no better than no change), and oxynitrides, the interface's own dipole and the other properties are unchecked.", "properties": {"barrier for holes": {"bar": "missed, with an error in a change of 0.63 eV, where 0.5 was allowed and predicting no change gives 1.03", "least_change_taken_as_resolved": "0.65 eV"}}, "failed": {"barrier for electrons": "an error in a change of 1.63 eV, against a bar of 0.50 and 1.60 for predicting no change"}}, "known_limit": "Against 12 measured cases on GaN and SiC, ten of this method's conduction edges were within about 0.8 eV, as often high as low. MgO's was about 3 eV too low, and that of an oxide of Al and Ti 1.5 eV too high. So a change in the barrier for electrons between insulators was no better than predicting none.", "caveats": ["By our own rule, a cell is partly crystallised if its cations' strongest Bragg peak is over half a perfect crystal's. Glassy ones have 0.15 to 0.4 of it, and some lie between.", "The hybrid's gaps of these glasses can miss those of real films by about 2 eV either way. Silica's is 9.9 eV against a measured 8.9 (Afanas'ev and Stesmans, 2000), and MgO's barriers on GaN are 2.3 eV for holes and 0.1 for electrons, against a measured 1.2 and 2.8 (Supardan and colleagues, 2019)."], "against_photoemission": "This very pair wasn't compared. In the check's Al₂O₃ on GaN, the insulator's conduction edge over the channel's valence edge is 0.13 eV above the median of 3 series of measurements (whose values span 0.8 eV), and the barrier for holes is within 0.1 eV of the median of 2 series of measurements (whose values span 0.8 eV). This design may miss by another amount.", "quench_ps": 13.8, "partly_crystallised": false, "strongest_bragg_peak_of_the_cations": 0.16, "barriers_ev": {"electrons": 1.447, "holes": 2.478}, "r2scan_gap_at_one_k_point_ev": 2.119, "largest_force_left_ev_angstrom": 0.048, "structure_from_learned_potential": {"lattice_angstrom": [[9.567, 5.524, 0.0], [-9.567, 5.524, 0.0], [0.0, 0.0, 45.927]], "sites_fractional": [["Ga", 0.0067, 0.5062, 0.6082], ["Ga", 0.1734, 0.8388, 0.6111], ["Ga", 0.9941, 0.9935, 0.6148], ["Ga", 0.1652, 0.3373, 0.6095], ["Ga", 0.3408, 0.669, 0.6109], ["Ga", 0.3317, 0.1707, 0.6118], ["Ga", 0.5026, 0.5093, 0.6137], ["Ga", 0.6718, 0.8461, 0.6117], ["Ga", 0.5016, 0.0035, 0.6085], ["Ga", 0.6659, 0.3343, 0.6109], ["Ga", 0.8389, 0.6683, 0.6133], ["Ga", 0.837, 0.1731, 0.6089], ["N", 0.1742, 0.6722, 0.5971], ["N", 0.3349, 0.0054, 0.5964], ["N", 0.1606, 0.164, 0.5985], ["N", 0.3357, 0.5022, 0.5964], ["N", 0.5018, 0.836, 0.5959], ["N", 0.4998, 0.34, 0.5983], ["N", 0.6737, 0.6752, 0.5995], ["N", 0.8373, 0.0057, 0.5969], ["N", 0.6686, 0.1699, 0.5957], ["N", 0.837, 0.5042, 0.5968], ["N", 0.0042, 0.8329, 0.5981], ["N", 0.9998, 0.3383, 0.5952], ["Ga", 0.1685, 0.6681, 0.5543], ["Ga", 0.3332, 0.0008, 0.5543], ["Ga", 0.1651, 0.1651, 0.5554], ["Ga", 0.3342, 0.5004, 0.5544], ["Ga", 0.5003, 0.8333, 0.5541], ["Ga", 0.4996, 0.3345, 0.5553], ["Ga", 0.6677, 0.6677, 0.5558], ["Ga", 0.8342, 0.0002, 0.5547], ["Ga", 0.6671, 0.1674, 0.5538], ["Ga", 0.8335, 0.5009, 0.5545], ["Ga", 0.0003, 0.8332, 0.5553], ["Ga", 0.9999, 0.3337, 0.5534], ["N", 0.0, 0.5, 0.5404], ["N", 0.1667, 0.8333, 0.5404], ["N", 0.0, 0.0, 0.5404], ["N", 0.1667, 0.3333, 0.5404], ["N", 0.3333, 0.6667, 0.5404], ["N", 0.3333, 0.1667, 0.5404], ["N", 0.5, 0.5, 0.5404], ["N", 0.6667, 0.8333, 0.5404], ["N", 0.5, 0.0, 0.5404], ["N", 0.6667, 0.3333, 0.5404], ["N", 0.8333, 0.6667, 0.5404], ["N", 0.8333, 0.1667, 0.5404], ["Ga", 0.0, 0.5, 0.4978], ["Ga", 0.1667, 0.8333, 0.4978], ["Ga", 0.0, 0.0, 0.4978], ["Ga", 0.1667, 0.3333, 0.4978], ["Ga", 0.3333, 0.6667, 0.4978], ["Ga", 0.3333, 0.1667, 0.4978], ["Ga", 0.5, 0.5, 0.4978], ["Ga", 0.6667, 0.8333, 0.4978], ["Ga", 0.5, 0.0, 0.4978], ["Ga", 0.6667, 0.3333, 0.4978], ["Ga", 0.8333, 0.6667, 0.4978], ["Ga", 0.8333, 0.1667, 0.4978], ["N", 0.1667, 0.6667, 0.4839], ["N", 0.3333, 1.0, 0.4839], ["N", 0.1667, 0.1667, 0.4839], ["N", 0.3333, 0.5, 0.4839], ["N", 0.5, 0.8333, 0.4839], ["N", 0.5, 0.3333, 0.4839], ["N", 0.6667, 0.6667, 0.4839], ["N", 0.8333, 1.0, 0.4839], ["N", 0.6667, 0.1667, 0.4839], ["N", 0.8333, 0.5, 0.4839], ["N", 0.0, 0.8333, 0.4839], ["N", 1.0, 0.3333, 0.4839], ["Ga", 0.1667, 0.6667, 0.4413], ["Ga", 0.3333, 1.0, 0.4413], ["Ga", 0.1667, 0.1667, 0.4413], ["Ga", 0.3333, 0.5, 0.4413], ["Ga", 0.5, 0.8333, 0.4413], ["Ga", 0.5, 0.3333, 0.4413], ["Ga", 0.6667, 0.6667, 0.4413], ["Ga", 0.8333, 1.0, 0.4413], ["Ga", 0.6667, 0.1667, 0.4413], ["Ga", 0.8333, 0.5, 0.4413], ["Ga", 0.0, 0.8333, 0.4413], ["Ga", 1.0, 0.3333, 0.4413], ["N", 0.0, 0.5, 0.4273], ["N", 0.1667, 0.8333, 0.4273], ["N", 0.0, 0.0, 0.4273], ["N", 0.1667, 0.3333, 0.4273], ["N", 0.3333, 0.6667, 0.4273], ["N", 0.3333, 0.1667, 0.4273], ["N", 0.5, 0.5, 0.4273], ["N", 0.6667, 0.8333, 0.4273], ["N", 0.5, 0.0, 0.4273], ["N", 0.6667, 0.3333, 0.4273], ["N", 0.8333, 0.6667, 0.4273], ["N", 0.8333, 0.1667, 0.4273], ["Ga", 0.0, 0.5, 0.3847], ["Ga", 0.1667, 0.8333, 0.3847], ["Ga", 0.0, 0.0, 0.3847], ["Ga", 0.1667, 0.3333, 0.3847], ["Ga", 0.3333, 0.6667, 0.3847], ["Ga", 0.3333, 0.1667, 0.3847], ["Ga", 0.5, 0.5, 0.3847], ["Ga", 0.6667, 0.8333, 0.3847], ["Ga", 0.5, 0.0, 0.3847], ["Ga", 0.6667, 0.3333, 0.3847], ["Ga", 0.8333, 0.6667, 0.3847], ["Ga", 0.8333, 0.1667, 0.3847], ["N", 0.1667, 0.6667, 0.3708], ["N", 0.3333, 1.0, 0.3708], ["N", 0.1667, 0.1667, 0.3708], ["N", 0.3333, 0.5, 0.3708], ["N", 0.5, 0.8333, 0.3708], ["N", 0.5, 0.3333, 0.3708], ["N", 0.6667, 0.6667, 0.3708], ["N", 0.8333, 1.0, 0.3708], ["N", 0.6667, 0.1667, 0.3708], ["N", 0.8333, 0.5, 0.3708], ["N", 0.0, 0.8333, 0.3708], ["N", 1.0, 0.3333, 0.3708], ["H", 0.3333, 1.0, 0.3486], ["H", 0.1667, 0.1667, 0.3486], ["H", 0.3333, 0.5, 0.3486], ["H", 0.5, 0.8333, 0.3486], ["H", 0.6667, 0.6667, 0.3486], ["H", 0.6667, 0.1667, 0.3486], ["H", 0.8333, 0.5, 0.3486], ["H", 0.0, 0.8333, 0.3486], ["H", 1.0, 0.3333, 0.3486], ["Ga", 0.9967, 0.4907, 0.9995], ["Ga", 0.166, 0.829, 0.9989], ["Ga", 0.0047, 0.0019, 0.9982], ["Ga", 0.1656, 0.329, 0.0021], ["Ga", 0.3318, 0.6674, 0.0003], ["Ga", 0.3365, 0.1626, 0.9971], ["Ga", 0.4976, 0.4955, 0.0033], ["Ga", 0.67, 0.8311, 0.0021], ["Ga", 0.5131, 0.0025, 0.9989], ["Ga", 0.664, 0.3309, 0.0005], ["Ga", 0.8346, 0.6639, 0.0025], ["Ga", 0.8361, 0.163, 0.0002], ["N", 0.163, 0.6617, 0.0139], ["N", 0.3392, 0.9946, 0.0119], ["N", 0.1707, 0.1643, 0.0138], ["N", 0.3312, 0.4995, 0.0147], ["N", 0.5025, 0.8323, 0.0135], ["N", 0.495, 0.3285, 0.0148], ["N", 0.6676, 0.6636, 0.015], ["N", 0.8372, 0.997, 0.0143], ["N", 0.6723, 0.1664, 0.0143], ["N", 0.8321, 0.4963, 0.0145], ["N", 0.0021, 0.8346, 0.0133], ["N", 0.999, 0.3289, 0.0145], ["Ga", 0.1658, 0.666, 0.0562], ["Ga", 0.3344, 0.9995, 0.0553], ["Ga", 0.1678, 0.1659, 0.0561], ["Ga", 0.3326, 0.5001, 0.057], ["Ga", 0.5, 0.8336, 0.0564], ["Ga", 0.4987, 0.3316, 0.0567], ["Ga", 0.667, 0.6664, 0.0574], ["Ga", 0.8349, 0.0003, 0.0565], ["Ga", 0.6674, 0.1664, 0.0565], ["Ga", 0.8332, 0.4989, 0.0567], ["Ga", 0.0011, 0.8347, 0.0562], ["Ga", 0.9995, 0.333, 0.0568], ["N", 0.0, 0.5, 0.0705], ["N", 0.1667, 0.8333, 0.0705], ["N", 0.0, 0.0, 0.0705], ["N", 0.1667, 0.3333, 0.0705], ["N", 0.3333, 0.6667, 0.0705], ["N", 0.3333, 0.1667, 0.0705], ["N", 0.5, 0.5, 0.0705], ["N", 0.6667, 0.8333, 0.0705], ["N", 0.5, 0.0, 0.0705], ["N", 0.6667, 0.3333, 0.0705], ["N", 0.8333, 0.6667, 0.0705], ["N", 0.8333, 0.1667, 0.0705], ["Ga", 0.0, 0.5, 0.1131], ["Ga", 0.1667, 0.8333, 0.1131], ["Ga", 0.0, 0.0, 0.1131], ["Ga", 0.1667, 0.3333, 0.1131], ["Ga", 0.3333, 0.6667, 0.1131], ["Ga", 0.3333, 0.1667, 0.1131], ["Ga", 0.5, 0.5, 0.1131], ["Ga", 0.6667, 0.8333, 0.1131], ["Ga", 0.5, 0.0, 0.1131], ["Ga", 0.6667, 0.3333, 0.1131], ["Ga", 0.8333, 0.6667, 0.1131], ["Ga", 0.8333, 0.1667, 0.1131], ["N", 0.1667, 0.6667, 0.127], ["N", 0.3333, 1.0, 0.127], ["N", 0.1667, 0.1667, 0.127], ["N", 0.3333, 0.5, 0.127], ["N", 0.5, 0.8333, 0.127], ["N", 0.5, 0.3333, 0.127], ["N", 0.6667, 0.6667, 0.127], ["N", 0.8333, 1.0, 0.127], ["N", 0.6667, 0.1667, 0.127], ["N", 0.8333, 0.5, 0.127], ["N", 0.0, 0.8333, 0.127], ["N", 1.0, 0.3333, 0.127], ["Ga", 0.1667, 0.6667, 0.1697], ["Ga", 0.3333, 1.0, 0.1697], ["Ga", 0.1667, 0.1667, 0.1697], ["Ga", 0.3333, 0.5, 0.1697], ["Ga", 0.5, 0.8333, 0.1697], ["Ga", 0.5, 0.3333, 0.1697], ["Ga", 0.6667, 0.6667, 0.1697], ["Ga", 0.8333, 1.0, 0.1697], ["Ga", 0.6667, 0.1667, 0.1697], ["Ga", 0.8333, 0.5, 0.1697], ["Ga", 0.0, 0.8333, 0.1697], ["Ga", 1.0, 0.3333, 0.1697], ["N", 0.0, 0.5, 0.1836], ["N", 0.1667, 0.8333, 0.1836], ["N", 0.0, 0.0, 0.1836], ["N", 0.1667, 0.3333, 0.1836], ["N", 0.3333, 0.6667, 0.1836], ["N", 0.3333, 0.1667, 0.1836], ["N", 0.5, 0.5, 0.1836], ["N", 0.6667, 0.8333, 0.1836], ["N", 0.5, 0.0, 0.1836], ["N", 0.6667, 0.3333, 0.1836], ["N", 0.8333, 0.6667, 0.1836], ["N", 0.8333, 0.1667, 0.1836], ["Ga", 0.0, 0.5, 0.2262], ["Ga", 0.1667, 0.8333, 0.2262], ["Ga", 0.0, 0.0, 0.2262], ["Ga", 0.1667, 0.3333, 0.2262], ["Ga", 0.3333, 0.6667, 0.2262], ["Ga", 0.3333, 0.1667, 0.2262], ["Ga", 0.5, 0.5, 0.2262], ["Ga", 0.6667, 0.8333, 0.2262], ["Ga", 0.5, 0.0, 0.2262], ["Ga", 0.6667, 0.3333, 0.2262], ["Ga", 0.8333, 0.6667, 0.2262], ["Ga", 0.8333, 0.1667, 0.2262], ["N", 0.1667, 0.6667, 0.2401], ["N", 0.3333, 1.0, 0.2401], ["N", 0.1667, 0.1667, 0.2401], ["N", 0.3333, 0.5, 0.2401], ["N", 0.5, 0.8333, 0.2401], ["N", 0.5, 0.3333, 0.2401], ["N", 0.6667, 0.6667, 0.2401], ["N", 0.8333, 1.0, 0.2401], ["N", 0.6667, 0.1667, 0.2401], ["N", 0.8333, 0.5, 0.2401], ["N", 0.0, 0.8333, 0.2401], ["N", 1.0, 0.3333, 0.2401], ["H", 0.3333, 1.0, 0.2623], ["H", 0.1667, 0.1667, 0.2623], ["H", 0.3333, 0.5, 0.2623], ["H", 0.5, 0.8333, 0.2623], ["H", 0.6667, 0.6667, 0.2623], ["H", 0.6667, 0.1667, 0.2623], ["H", 0.8333, 0.5, 0.2623], ["H", 0.0, 0.8333, 0.2623], ["H", 1.0, 0.3333, 0.2623], ["Al", 0.5532, 0.7184, 0.7738], ["Al", 0.2502, 0.8551, 0.767], ["Al", 0.3802, 0.117, 0.8843], ["O", 0.891, 0.108, 0.7958], ["O", 0.33, 0.3691, 0.7667], ["O", 0.8831, 0.8784, 0.7685], ["O", 0.5945, 0.6425, 0.7443], ["O", 0.4498, 0.3402, 0.7208], ["O", 0.119, 0.8775, 0.7528], ["O", 0.5694, 0.0133, 0.9569], ["O", 0.1489, 0.192, 0.915], ["O", 0.6947, 0.3476, 0.6493], ["O", 0.6598, 0.7231, 0.8038], ["Al", 0.7689, 0.4458, 0.7791], ["Al", 0.7705, 0.2702, 0.7229], ["Al", 0.9765, 0.6423, 0.9486], ["Al", 0.5021, 0.6581, 0.9005], ["O", 0.9636, 0.0873, 0.8568], ["O", 0.0919, 0.3999, 0.7914], ["O", 0.4512, 0.8905, 0.8531], ["Al", 0.6674, 0.6583, 0.9494], ["O", 0.5114, 0.8044, 0.7042], ["Al", 0.2568, 0.3369, 0.8925], ["Ca", 0.345, 0.8607, 0.9322], ["Al", 0.5899, 0.1758, 0.9386], ["O", 0.4962, 0.5303, 0.9633], ["O", 0.548, 0.8386, 0.9085], ["O", 0.0546, 0.2737, 0.6972], ["Al", 0.2161, 0.5721, 0.7846], ["O", 0.3849, 0.8674, 0.7439], ["O", 0.0321, 0.0391, 0.9582], ["O", 0.4484, 0.6318, 0.8638], ["O", 0.4289, 0.5203, 0.8162], ["O", 0.6867, 0.7349, 0.6879], ["Al", 0.7099, 0.9732, 0.9408], ["Al", 0.9921, 0.3275, 0.6679], ["Al", 0.1986, 0.682, 0.6657], ["Ca", 0.3061, 0.3464, 0.677], ["O", 0.9649, 0.593, 0.9126], ["O", 0.5544, 0.2278, 0.8634], ["O", 0.1568, 0.1188, 0.8022], ["Al", 0.3243, 0.5015, 0.951], ["O", 0.3465, 0.5014, 0.9132], ["O", 0.6866, 0.8234, 0.9611], ["O", 0.3735, 0.6401, 0.7651], ["O", 0.8777, 0.3819, 0.6925], ["Al", 0.3014, 0.0851, 0.8128], ["O", 0.1966, 0.3762, 0.8608], ["O", 0.6369, 0.879, 0.6503], ["O", 0.3835, 0.0276, 0.7008], ["O", 0.9634, 0.4828, 0.96], ["Al", 0.858, 0.7835, 0.6752], ["Al", 0.3483, 0.6953, 0.7237], ["O", 0.5111, 0.0332, 0.6487], ["O", 0.8226, 0.3464, 0.8004], ["O", 0.9488, 0.8247, 0.8803], ["O", 0.9308, 0.9224, 0.6509], ["O", 0.6384, 0.8866, 0.7591], ["O", 0.132, 0.793, 0.9592], ["O", 0.3518, 0.5357, 0.711], ["O", 0.597, 0.1793, 0.7407], ["O", 0.9241, 0.8862, 0.8252], ["Al", 0.5846, 0.6532, 0.8388], ["O", 0.3523, 0.1387, 0.7705], ["O", 0.8526, 0.6113, 0.7972], ["O", 0.826, 0.4305, 0.7446], ["O", 0.5882, 0.3958, 0.7755], ["O", 0.3486, 0.6839, 0.6519], ["Ca", 0.9842, 0.533, 0.8295], ["Al", 0.9166, 0.4128, 0.9133], ["Al", 0.9005, 0.1491, 0.8859], ["Al", 0.1764, 0.0652, 0.9352], ["O", 0.8725, 0.1983, 0.7473], ["O", 0.0265, 0.5231, 0.6512], ["Al", 0.9694, 0.1495, 0.7213], ["Ca", 0.7973, 0.5952, 0.887], ["Al", 0.4368, 0.4813, 0.7346], ["O", 0.1419, 0.3535, 0.6478], ["O", 0.3849, 0.2888, 0.8839], ["O", 0.6897, 0.8269, 0.859], ["Al", 0.9969, 0.0703, 0.8187], ["O", 0.6105, 0.2972, 0.9635], ["O", 0.0875, 0.1088, 0.74], ["O", 0.329, 0.6582, 0.9601], ["O", 0.4727, 0.0799, 0.9107], ["O", 0.4864, 0.5436, 0.6522], ["O", 0.8375, 0.1804, 0.65], ["Al", 0.6639, 0.8067, 0.7204], ["O", 0.8454, 0.0233, 0.9136], ["O", 0.1672, 0.3447, 0.9614], ["Al", 0.1258, 0.8851, 0.8725], ["Al", 0.8706, 0.9001, 0.8613], ["O", 0.6781, 0.0928, 0.7012], ["Al", 0.22, 0.1826, 0.7658], ["Al", 0.5212, 0.7081, 0.6691], ["O", 0.3163, 0.1182, 0.9586], ["Al", 0.845, 0.4755, 0.664], ["O", 0.2113, 0.9783, 0.9053], ["Al", 0.998, 0.9123, 0.7372], ["Al", 0.5953, 0.9165, 0.8719], ["Al", 0.3042, 0.5216, 0.8412], ["Al", 0.3536, 0.0207, 0.6646], ["O", 0.3193, 0.1505, 0.6515], ["O", 0.2639, 0.0334, 0.8522], ["O", 0.8535, 0.6393, 0.6553], ["O", 0.8222, 0.6542, 0.9606], ["O", 0.8487, 0.1366, 0.9606], ["Al", 0.4957, 0.2561, 0.7473], ["O", 0.2965, 0.9193, 0.8043], ["O", 0.1448, 0.6681, 0.7714], ["Al", 0.0124, 0.1862, 0.9401], ["O", 0.7356, 0.279, 0.9156], ["Ca", 0.012, 0.6428, 0.7298], ["Al", 0.5051, 0.0102, 0.7206], ["Al", 0.2952, 0.8124, 0.8346], ["Al", 0.708, 0.2476, 0.8769], ["Al", 0.4489, 0.3963, 0.7952], ["O", 0.2139, 0.8427, 0.6518], ["O", 0.2536, 0.6326, 0.8228], ["O", 0.9447, 0.7946, 0.7082], ["Al", 0.9195, 0.2796, 0.7838], ["O", 0.9882, 0.2985, 0.9096], ["O", 0.1968, 0.6679, 0.7035], ["Al", 0.6686, 0.0484, 0.6639], ["O", 0.6441, 0.6409, 0.9121], ["O", 0.8405, 0.9694, 0.7235], ["O", 0.7292, 0.1006, 0.8716], ["O", 0.6294, 0.527, 0.8513], ["O", 0.862, 0.4091, 0.8709], ["Al", 0.5048, 0.3495, 0.8541], ["Al", 0.8148, 0.9986, 0.7635], ["O", 0.4162, 0.2703, 0.8217], ["O", 0.139, 0.7513, 0.8551], ["Al", 0.8376, 0.7604, 0.7972]]}, "structure_after_r2scan": {"lattice_angstrom": [[9.567, 5.524, 0.0], [-9.567, 5.524, 0.0], [0.0, 0.0, 45.927]], "sites_fractional": [["Ga", 0.0044, 0.5054, 0.6081], ["Ga", 0.1713, 0.838, 0.6107], ["Ga", 0.9927, 0.9928, 0.6144], ["Ga", 0.163, 0.3369, 0.6096], ["Ga", 0.3384, 0.6685, 0.6106], ["Ga", 0.3298, 0.1701, 0.6115], ["Ga", 0.5004, 0.5087, 0.6135], ["Ga", 0.6699, 0.8457, 0.6113], ["Ga", 0.4993, 0.0028, 0.6084], ["Ga", 0.6638, 0.3337, 0.6107], ["Ga", 0.8372, 0.6679, 0.613], ["Ga", 0.8349, 0.1722, 0.6087], ["N", 0.1719, 0.6714, 0.5969], ["N", 0.3331, 0.0048, 0.5963], ["N", 0.159, 0.1641, 0.5984], ["N", 0.3336, 0.5017, 0.5963], ["N", 0.4999, 0.8357, 0.5958], ["N", 0.498, 0.3396, 0.5982], ["N", 0.6721, 0.6749, 0.5994], ["N", 0.8361, 0.0054, 0.5968], ["N", 0.6667, 0.1692, 0.5957], ["N", 0.8352, 0.5037, 0.5968], ["N", 0.0025, 0.8324, 0.5979], ["N", 0.9978, 0.3378, 0.5952], ["Ga", 0.1682, 0.6679, 0.5542], ["Ga", 0.3331, 0.0008, 0.5541], ["Ga", 0.1648, 0.1653, 0.5554], ["Ga", 0.3339, 0.5003, 0.5544], ["Ga", 0.5, 0.8333, 0.554], ["Ga", 0.4993, 0.3345, 0.5553], ["Ga", 0.6675, 0.6676, 0.5557], ["Ga", 0.8341, 0.0003, 0.5546], ["Ga", 0.6669, 0.1673, 0.5539], ["Ga", 0.8333, 0.5008, 0.5544], ["Ga", 0.0001, 0.8332, 0.5552], ["Ga", 0.9997, 0.3336, 0.5534], ["N", 0.0, 0.5, 0.5404], ["N", 0.1667, 0.8333, 0.5404], ["N", 0.0, 0.0, 0.5404], ["N", 0.1667, 0.3333, 0.5404], ["N", 0.3333, 0.6667, 0.5404], ["N", 0.3333, 0.1667, 0.5404], ["N", 0.5, 0.5, 0.5404], ["N", 0.6667, 0.8333, 0.5404], ["N", 0.5, 0.0, 0.5404], ["N", 0.6667, 0.3333, 0.5404], ["N", 0.8333, 0.6667, 0.5404], ["N", 0.8333, 0.1667, 0.5404], ["Ga", 0.0, 0.5, 0.4978], ["Ga", 0.1667, 0.8333, 0.4978], ["Ga", 0.0, 0.0, 0.4978], ["Ga", 0.1667, 0.3333, 0.4978], ["Ga", 0.3333, 0.6667, 0.4978], ["Ga", 0.3333, 0.1667, 0.4978], ["Ga", 0.5, 0.5, 0.4978], ["Ga", 0.6667, 0.8333, 0.4978], ["Ga", 0.5, 0.0, 0.4978], ["Ga", 0.6667, 0.3333, 0.4978], ["Ga", 0.8333, 0.6667, 0.4978], ["Ga", 0.8333, 0.1667, 0.4978], ["N", 0.1667, 0.6667, 0.4839], ["N", 0.3333, 1.0, 0.4839], ["N", 0.1667, 0.1667, 0.4839], ["N", 0.3333, 0.5, 0.4839], ["N", 0.5, 0.8333, 0.4839], ["N", 0.5, 0.3333, 0.4839], ["N", 0.6667, 0.6667, 0.4839], ["N", 0.8333, 1.0, 0.4839], ["N", 0.6667, 0.1667, 0.4839], ["N", 0.8333, 0.5, 0.4839], ["N", 0.0, 0.8333, 0.4839], ["N", 1.0, 0.3333, 0.4839], ["Ga", 0.1667, 0.6667, 0.4413], ["Ga", 0.3333, 1.0, 0.4413], ["Ga", 0.1667, 0.1667, 0.4413], ["Ga", 0.3333, 0.5, 0.4413], ["Ga", 0.5, 0.8333, 0.4413], ["Ga", 0.5, 0.3333, 0.4413], ["Ga", 0.6667, 0.6667, 0.4413], ["Ga", 0.8333, 1.0, 0.4413], ["Ga", 0.6667, 0.1667, 0.4413], ["Ga", 0.8333, 0.5, 0.4413], ["Ga", 0.0, 0.8333, 0.4413], ["Ga", 1.0, 0.3333, 0.4413], ["N", 0.0, 0.5, 0.4273], ["N", 0.1667, 0.8333, 0.4273], ["N", 0.0, 0.0, 0.4273], ["N", 0.1667, 0.3333, 0.4273], ["N", 0.3333, 0.6667, 0.4273], ["N", 0.3333, 0.1667, 0.4273], ["N", 0.5, 0.5, 0.4273], ["N", 0.6667, 0.8333, 0.4273], ["N", 0.5, 0.0, 0.4273], ["N", 0.6667, 0.3333, 0.4273], ["N", 0.8333, 0.6667, 0.4273], ["N", 0.8333, 0.1667, 0.4273], ["Ga", 0.0, 0.5, 0.3847], ["Ga", 0.1667, 0.8333, 0.3847], ["Ga", 0.0, 0.0, 0.3847], ["Ga", 0.1667, 0.3333, 0.3847], ["Ga", 0.3333, 0.6667, 0.3847], ["Ga", 0.3333, 0.1667, 0.3847], ["Ga", 0.5, 0.5, 0.3847], ["Ga", 0.6667, 0.8333, 0.3847], ["Ga", 0.5, 0.0, 0.3847], ["Ga", 0.6667, 0.3333, 0.3847], ["Ga", 0.8333, 0.6667, 0.3847], ["Ga", 0.8333, 0.1667, 0.3847], ["N", 0.1667, 0.6667, 0.3708], ["N", 0.3333, 1.0, 0.3708], ["N", 0.1667, 0.1667, 0.3708], ["N", 0.3333, 0.5, 0.3708], ["N", 0.5, 0.8333, 0.3708], ["N", 0.5, 0.3333, 0.3708], ["N", 0.6667, 0.6667, 0.3708], ["N", 0.8333, 1.0, 0.3708], ["N", 0.6667, 0.1667, 0.3708], ["N", 0.8333, 0.5, 0.3708], ["N", 0.0, 0.8333, 0.3708], ["N", 1.0, 0.3333, 0.3708], ["H", 0.3333, 1.0, 0.3486], ["H", 0.1667, 0.1667, 0.3486], ["H", 0.3333, 0.5, 0.3486], ["H", 0.5, 0.8333, 0.3486], ["H", 0.6667, 0.6667, 0.3486], ["H", 0.6667, 0.1667, 0.3486], ["H", 0.8333, 0.5, 0.3486], ["H", 0.0, 0.8333, 0.3486], ["H", 1.0, 0.3333, 0.3486], ["Ga", 0.9964, 0.4919, 0.9999], ["Ga", 0.1646, 0.8281, 0.9984], ["Ga", 0.0035, 0.0015, 0.9982], ["Ga", 0.1647, 0.3287, 0.0023], ["Ga", 0.3308, 0.6669, 0.0002], ["Ga", 0.3351, 0.1618, 0.9969], ["Ga", 0.4969, 0.4951, 0.0031], ["Ga", 0.6692, 0.8308, 0.0022], ["Ga", 0.5124, 0.0026, 0.9988], ["Ga", 0.6634, 0.3306, 0.0001], ["Ga", 0.8335, 0.6635, 0.0021], ["Ga", 0.8363, 0.1641, 0.0004], ["N", 0.1632, 0.6625, 0.014], ["N", 0.3381, 0.994, 0.0117], ["N", 0.1698, 0.1639, 0.0139], ["N", 0.3308, 0.4993, 0.0147], ["N", 0.5018, 0.8323, 0.0134], ["N", 0.4944, 0.3281, 0.0146], ["N", 0.6669, 0.6633, 0.0148], ["N", 0.8364, 0.997, 0.0143], ["N", 0.6718, 0.1664, 0.0142], ["N", 0.8306, 0.4963, 0.0146], ["N", 0.001, 0.834, 0.0131], ["N", 0.999, 0.3294, 0.0147], ["Ga", 0.1659, 0.6663, 0.0562], ["Ga", 0.3342, 0.9993, 0.0552], ["Ga", 0.1676, 0.1659, 0.0562], ["Ga", 0.3326, 0.5001, 0.057], ["Ga", 0.4998, 0.8337, 0.0564], ["Ga", 0.4985, 0.3315, 0.0566], ["Ga", 0.667, 0.6664, 0.0573], ["Ga", 0.8349, 0.0003, 0.0566], ["Ga", 0.6674, 0.1666, 0.0565], ["Ga", 0.8328, 0.499, 0.0567], ["Ga", 0.0009, 0.8345, 0.0561], ["Ga", 0.9995, 0.3331, 0.0569], ["N", 0.0, 0.5, 0.0705], ["N", 0.1667, 0.8333, 0.0705], ["N", 0.0, 0.0, 0.0705], ["N", 0.1667, 0.3333, 0.0705], ["N", 0.3333, 0.6667, 0.0705], ["N", 0.3333, 0.1667, 0.0705], ["N", 0.5, 0.5, 0.0705], ["N", 0.6667, 0.8333, 0.0705], ["N", 0.5, 0.0, 0.0705], ["N", 0.6667, 0.3333, 0.0705], ["N", 0.8333, 0.6667, 0.0705], ["N", 0.8333, 0.1667, 0.0705], ["Ga", 0.0, 0.5, 0.1131], ["Ga", 0.1667, 0.8333, 0.1131], ["Ga", 0.0, 0.0, 0.1131], ["Ga", 0.1667, 0.3333, 0.1131], ["Ga", 0.3333, 0.6667, 0.1131], ["Ga", 0.3333, 0.1667, 0.1131], ["Ga", 0.5, 0.5, 0.1131], ["Ga", 0.6667, 0.8333, 0.1131], ["Ga", 0.5, 0.0, 0.1131], ["Ga", 0.6667, 0.3333, 0.1131], ["Ga", 0.8333, 0.6667, 0.1131], ["Ga", 0.8333, 0.1667, 0.1131], ["N", 0.1667, 0.6667, 0.127], ["N", 0.3333, 1.0, 0.127], ["N", 0.1667, 0.1667, 0.127], ["N", 0.3333, 0.5, 0.127], ["N", 0.5, 0.8333, 0.127], ["N", 0.5, 0.3333, 0.127], ["N", 0.6667, 0.6667, 0.127], ["N", 0.8333, 1.0, 0.127], ["N", 0.6667, 0.1667, 0.127], ["N", 0.8333, 0.5, 0.127], ["N", 0.0, 0.8333, 0.127], ["N", 1.0, 0.3333, 0.127], ["Ga", 0.1667, 0.6667, 0.1697], ["Ga", 0.3333, 1.0, 0.1697], ["Ga", 0.1667, 0.1667, 0.1697], ["Ga", 0.3333, 0.5, 0.1697], ["Ga", 0.5, 0.8333, 0.1697], ["Ga", 0.5, 0.3333, 0.1697], ["Ga", 0.6667, 0.6667, 0.1697], ["Ga", 0.8333, 1.0, 0.1697], ["Ga", 0.6667, 0.1667, 0.1697], ["Ga", 0.8333, 0.5, 0.1697], ["Ga", 0.0, 0.8333, 0.1697], ["Ga", 1.0, 0.3333, 0.1697], ["N", 0.0, 0.5, 0.1836], ["N", 0.1667, 0.8333, 0.1836], ["N", 0.0, 0.0, 0.1836], ["N", 0.1667, 0.3333, 0.1836], ["N", 0.3333, 0.6667, 0.1836], ["N", 0.3333, 0.1667, 0.1836], ["N", 0.5, 0.5, 0.1836], ["N", 0.6667, 0.8333, 0.1836], ["N", 0.5, 0.0, 0.1836], ["N", 0.6667, 0.3333, 0.1836], ["N", 0.8333, 0.6667, 0.1836], ["N", 0.8333, 0.1667, 0.1836], ["Ga", 0.0, 0.5, 0.2262], ["Ga", 0.1667, 0.8333, 0.2262], ["Ga", 0.0, 0.0, 0.2262], ["Ga", 0.1667, 0.3333, 0.2262], ["Ga", 0.3333, 0.6667, 0.2262], ["Ga", 0.3333, 0.1667, 0.2262], ["Ga", 0.5, 0.5, 0.2262], ["Ga", 0.6667, 0.8333, 0.2262], ["Ga", 0.5, 0.0, 0.2262], ["Ga", 0.6667, 0.3333, 0.2262], ["Ga", 0.8333, 0.6667, 0.2262], ["Ga", 0.8333, 0.1667, 0.2262], ["N", 0.1667, 0.6667, 0.2401], ["N", 0.3333, 1.0, 0.2401], ["N", 0.1667, 0.1667, 0.2401], ["N", 0.3333, 0.5, 0.2401], ["N", 0.5, 0.8333, 0.2401], ["N", 0.5, 0.3333, 0.2401], ["N", 0.6667, 0.6667, 0.2401], ["N", 0.8333, 1.0, 0.2401], ["N", 0.6667, 0.1667, 0.2401], ["N", 0.8333, 0.5, 0.2401], ["N", 0.0, 0.8333, 0.2401], ["N", 1.0, 0.3333, 0.2401], ["H", 0.3333, 1.0, 0.2623], ["H", 0.1667, 0.1667, 0.2623], ["H", 0.3333, 0.5, 0.2623], ["H", 0.5, 0.8333, 0.2623], ["H", 0.6667, 0.6667, 0.2623], ["H", 0.6667, 0.1667, 0.2623], ["H", 0.8333, 0.5, 0.2623], ["H", 0.0, 0.8333, 0.2623], ["H", 1.0, 0.3333, 0.2623], ["Al", 0.5467, 0.7129, 0.7734], ["Al", 0.243, 0.8486, 0.7665], ["Al", 0.3716, 0.1109, 0.8842], ["O", 0.8842, 0.1013, 0.7955], ["O", 0.3206, 0.3614, 0.7669], ["O", 0.8738, 0.8696, 0.7682], ["O", 0.5847, 0.6357, 0.7435], ["O", 0.4409, 0.3361, 0.7206], ["O", 0.1118, 0.872, 0.7529], ["O", 0.5699, 0.0126, 0.9567], ["O", 0.1424, 0.1871, 0.9151], ["O", 0.6888, 0.3475, 0.6492], ["O", 0.6502, 0.7126, 0.8034], ["Al", 0.7603, 0.4393, 0.779], ["Al", 0.7638, 0.2672, 0.723], ["Al", 0.9731, 0.6376, 0.9483], ["Al", 0.4915, 0.6516, 0.9001], ["O", 0.9542, 0.0796, 0.857], ["O", 0.0836, 0.3942, 0.7912], ["O", 0.4433, 0.8854, 0.8521], ["Al", 0.6643, 0.6586, 0.9491], ["O", 0.5029, 0.7929, 0.7036], ["Al", 0.2487, 0.3311, 0.8923], ["Ca", 0.3445, 0.8544, 0.9316], ["Al", 0.5848, 0.1728, 0.9382], ["O", 0.4941, 0.5287, 0.9631], ["O", 0.5292, 0.8273, 0.9071], ["O", 0.0456, 0.2659, 0.6968], ["Al", 0.2089, 0.5661, 0.7845], ["O", 0.3784, 0.8633, 0.7433], ["O", 0.0276, 0.0371, 0.9582], ["O", 0.4386, 0.6226, 0.8636], ["O", 0.4184, 0.5101, 0.8165], ["O", 0.6841, 0.7344, 0.6872], ["Al", 0.7131, 0.9772, 0.9422], ["Al", 0.9868, 0.3252, 0.6681], ["Al", 0.1943, 0.6805, 0.6655], ["Ca", 0.3005, 0.3437, 0.6772], ["O", 0.9571, 0.585, 0.9123], ["O", 0.5458, 0.2215, 0.8632], ["O", 0.1477, 0.1099, 0.8023], ["Al", 0.3222, 0.4992, 0.951], ["O", 0.3384, 0.4945, 0.9132], ["O", 0.6841, 0.823, 0.9612], ["O", 0.3673, 0.6355, 0.7655], ["O", 0.8712, 0.3786, 0.6923], ["Al", 0.2932, 0.0774, 0.8128], ["O", 0.1862, 0.3693, 0.8609], ["O", 0.6338, 0.8798, 0.6498], ["O", 0.3776, 0.0268, 0.7006], ["O", 0.9644, 0.4838, 0.961], ["Al", 0.8555, 0.7827, 0.6749], ["Al", 0.3397, 0.689, 0.7235], ["O", 0.5065, 0.0323, 0.6485], ["O", 0.8139, 0.3393, 0.8001], ["O", 0.9398, 0.8171, 0.88], ["O", 0.9297, 0.9217, 0.6506], ["O", 0.6313, 0.8804, 0.7586], ["O", 0.1288, 0.7906, 0.9587], ["O", 0.3345, 0.5247, 0.7121], ["O", 0.5896, 0.1769, 0.7405], ["O", 0.9133, 0.8789, 0.8251], ["Al", 0.5747, 0.6446, 0.8386], ["O", 0.3446, 0.1333, 0.7702], ["O", 0.8456, 0.6048, 0.7971], ["O", 0.8177, 0.4267, 0.7444], ["O", 0.58, 0.3911, 0.7754], ["O", 0.3447, 0.6836, 0.6514], ["Ca", 0.9761, 0.5273, 0.829], ["Al", 0.9094, 0.4064, 0.9102], ["Al", 0.8908, 0.1406, 0.886], ["Al", 0.1707, 0.0606, 0.9353], ["O", 0.8653, 0.1953, 0.747], ["O", 0.0217, 0.5213, 0.6509], ["Al", 0.9612, 0.1443, 0.7214], ["Ca", 0.7866, 0.5891, 0.8876], ["Al", 0.4245, 0.4741, 0.735], ["O", 0.1372, 0.3525, 0.6478], ["O", 0.3755, 0.2823, 0.8833], ["O", 0.6794, 0.8197, 0.8585], ["Al", 0.9883, 0.0632, 0.8189], ["O", 0.609, 0.2954, 0.9632], ["O", 0.0784, 0.1031, 0.7404], ["O", 0.327, 0.6559, 0.96], ["O", 0.4653, 0.0754, 0.9107], ["O", 0.4821, 0.5438, 0.6519], ["O", 0.8322, 0.18, 0.6498], ["Al", 0.6568, 0.8003, 0.7201], ["O", 0.8317, 0.0129, 0.913], ["O", 0.1656, 0.3431, 0.9615], ["Al", 0.1175, 0.8782, 0.8725], ["Al", 0.8603, 0.8923, 0.8614], ["O", 0.6699, 0.0884, 0.7013], ["Al", 0.2109, 0.175, 0.7661], ["Al", 0.5191, 0.7091, 0.6684], ["O", 0.312, 0.1183, 0.9584], ["Al", 0.84, 0.4737, 0.6639], ["O", 0.2029, 0.9738, 0.9051], ["Al", 0.9909, 0.9068, 0.7373], ["Al", 0.585, 0.909, 0.8715], ["Al", 0.2938, 0.5139, 0.8411], ["Al", 0.3487, 0.0192, 0.6644], ["O", 0.3147, 0.1488, 0.6511], ["O", 0.2561, 0.0257, 0.8521], ["O", 0.8502, 0.6382, 0.6548], ["O", 0.8186, 0.6523, 0.96], ["O", 0.8506, 0.1383, 0.9607], ["Al", 0.4871, 0.2524, 0.747], ["O", 0.2874, 0.9117, 0.804], ["O", 0.1391, 0.6616, 0.7704], ["Al", 0.0148, 0.1904, 0.9407], ["O", 0.7289, 0.2744, 0.9147], ["Ca", 0.0042, 0.6377, 0.7296], ["Al", 0.4978, 0.0092, 0.7208], ["Al", 0.2863, 0.8058, 0.8344], ["Al", 0.6985, 0.2392, 0.8762], ["Al", 0.4402, 0.3886, 0.7953], ["O", 0.2104, 0.8413, 0.6514], ["O", 0.2447, 0.6262, 0.8226], ["O", 0.9403, 0.7917, 0.708], ["Al", 0.9114, 0.2729, 0.7837], ["O", 0.9811, 0.2917, 0.9094], ["O", 0.1903, 0.6653, 0.7031], ["Al", 0.6636, 0.0476, 0.6639], ["O", 0.6367, 0.6396, 0.9119], ["O", 0.833, 0.9642, 0.7235], ["O", 0.7203, 0.0932, 0.8712], ["O", 0.6223, 0.5204, 0.8513], ["O", 0.8558, 0.3994, 0.8701], ["Al", 0.4963, 0.3429, 0.8538], ["Al", 0.8075, 0.9908, 0.7636], ["O", 0.409, 0.2621, 0.8215], ["O", 0.1306, 0.7446, 0.855], ["Al", 0.8291, 0.753, 0.7972]]}, "definitions": "The barrier for holes is the channel's valence edge less the insulator's, and that for electrons is the insulator's conduction edge less the channel's. By our own rule, the glass's valence edge passes over one filled level for every 20 anions, which in oxides usually puts it 0.2 to 0.7 eV under the highest, and with nitrogen can put it further. Its conduction edge passes over up to as many empty levels that are spread over fewer than ten atoms.", "run_times": ["r²SCAN and HSE06 on the channel's crystal (4 atoms): 11 s on 16 vCPUs (Intel Xeon).", "melt, quench and vibrations of the glass with PET-MAD, 6 runs (125 atoms): 3,064 to 3,245 s each on 4 vCPUs (AMD EPYC).", "r²SCAN relaxation of the glass in the DFT code, 6 runs (125 atoms): 121 to 544 s each on 16 vCPUs (AMD EPYC).", "levels of the glass in the DFT code, once with HSE06 and twice with dielectric-dependent PBE0, 6 runs (125 atoms): 179 to 250 s each on 16 vCPUs (AMD EPYC).", "melt and quench of the insulator on the channel with PET-MAD, 10 runs (302 atoms): 828 to 2,886 s each on 16 vCPUs (AMD EPYC, Intel Xeon).", "r²SCAN relaxation of the stack in the DFT code, 10 runs (392 atoms): 295 to 437 s each on 16 vCPUs (AMD EPYC, Intel Xeon)."]}